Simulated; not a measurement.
{"material": "amorphous SiO₂/largely crystalline HfO₂ with an oxide layer of C, at 10.9×10¹⁴ cations/cm²", "family": "thinner and thicker dipole layers between amorphous silica and largely crystalline hafnia", "design": {"dopant": "C", "codopant": null, "share": 50, "cations": 12}, "added_cations_1e14_per_cm2": {"C": 10.88}, "method": "Learned potentials made this structure. NEP89 quenched the two films, and PET-MAD relaxed them, and then, with every mass set to 25 u, melted the middle of the stack at 5000 K, held it at 3200 K for 4.5 ps, cooled it to 1400 K in 9 ps and then to 100 K, and relaxed it. r²SCAN at 500 eV (PAW, Γ point, dipole correction) then relaxed it for up to 12 steps, towards 0.12 eV/Å. Atoms tagged 0 stayed where the potentials put them, and those tagged 2 moved as one body. The undoped stacks' and crystalline oxides' values were calculated beforehand in the DFT code, with the same PAW files. A threshold shift is the vacuum step of a blank, which is the same stack with a layer of HfO₂, less this stack's. In trials with C alone, at eight cations a cell, no chain of bonds joined the silica to the hafnia in 12 of 16 cells. The shift of such a cell is that of two separate faces with the oxide between them, and not of a bonded gate stack. About half of the carbon was free CO₂. The blank's layer has as many cations as this one. What HSE06 adds to the blank is taken from a blank with eight. No cell was tested for whether bonds still join the silica to the hafnia.", "check_against_measurements": "At this dose the method failed its check. With La, Al and Y, mean shifts from the blank were 0.37 V off, where predicting no shift gives 0.29, though the three came out in the measured order. From the stack with no layer, which wasn't the check's zero, they were 0.20 V off. The measured values were interpolated or scaled from other doses, and the other elements and quantities are unchecked at this one. No measured shift was compared for C.", "limits": "There is no silicon channel, gate metal or fixed charge, and the layer was put at the interface by hand. The potentials have no explicit long-range electrostatics. PET-MAD's energies favour large dipoles more than r²SCAN's do, so it probably exaggerates differences between layers. The slab's free faces can set its gap. The melt's height is fixed by an assumed volume for each oxide, which the added thickness mostly repeats.", "note": "This is one small glass. Its step scatters from glass to glass by 0.6 to 1.2 V, depending on the layer, so only the mean of many is a prediction. A state's shares are as the DFT code divides it among the atoms, and another division would give other shares.", "zero_of_the_shifts": "The blank only adds HfO₂ to HfO₂, which should shift nothing, yet its vacuum step lies 0.41 ± 0.05 V from that of the stack with no layer, for an unknown cause. So the zero of these shifts is unsure by about that much, and those from the blank were mostly more negative than the measured ones.", "r2SCAN": {"vacuum_step_hafnia_less_silica_eV": -0.202, "slab_gap_eV": 3.591, "highest_filled_state_shares": {"O": 0.95, "Si": 0.0, "Hf": 0.05, "C": 0.0}, "lowest_empty_state_shares": {"O": 0.46, "Si": 0.06, "Hf": 0.0, "C": 0.49}, "threshold_shift_V": -1.454, "largest_force_left_eV_per_angstrom": 0.799, "dopants": {"C": {"effective_coordination_number": 1.99, "oxygen_bond_angstrom": 1.168, "share_of_its_oxygens_on_Si": 0.04, "share_of_its_oxygens_on_Hf": 0.17}}, "Si_O_Si_bridges": 48, "oxygens_on_one_Si": 1, "O_O_bonds": 1}, "structure_from_the_learned_potentials": {"cell_angstrom": [10.5, 10.5, 32.0], "elements": "O Si O O Si O O O O O O O Si Si O O Si Si O O Si O O O O O O Si Si O Si Si O Si Si Si O Si O O O Si Si O O O O O Si Si O O Si Si O O O O O O Si O O O O Si O O O O Si O O O O Hf O O Hf O O O O O O O Hf O O O O O O Hf O O O O Hf O O O Hf Hf O O Hf Hf O O O O O O O O Hf O Hf O Hf Hf O Hf O Hf O Hf O Hf Hf O Hf O O Hf O Hf Hf O O Hf O Hf C O O O C O O O O O O C C O O C C O O O O C O O O O C O C O O O C O C C", "tags": "111010100010011100000100100111111011000101011111000100100001010010110010122222112211112221212122112212111122211111121222122221212111212122211211111111111111111111111111111111111111", "positions_angstrom": [[2.614, 5.282, 10.222], [1.944, 7.908, 11.839], [10.097, 2.107, 10.902], [10.174, 3.996, 5.122], [6.143, 0.885, 11.587], [6.128, 1.006, 5.6], [5.669, 1.394, 10.093], [4.032, 7.667, 8.224], [0.287, 7.834, 7.438], [8.171, 8.088, 7.788], [5.143, 10.455, 12.519], [9.475, 1.37, 5.514], [5.433, 10.312, 6.494], [3.109, 3.994, 9.359], [9.864, 8.363, 9.736], [9.538, 10.313, 11.318], [9.619, 8.668, 8.188], [2.504, 10.096, 6.756], [2.319, 4.42, 5.501], [2.261, 8.677, 5.954], [0.765, 8.012, 5.894], [6.92, 7.139, 9.85], [1.303, 0.606, 6.383], [10.314, 9.224, 5.283], [8.372, 7.923, 11.849], [5.412, 8.695, 6.177], [7.575, 3.194, 5.424], [2.33, 5.037, 11.814], [4.543, 9.108, 11.884], [3.653, 4.361, 12.508], [6.94, 8.228, 11.091], [8.806, 1.14, 10.824], [10.247, 4.336, 9.717], [4.936, 7.294, 6.919], [4.766, 3.541, 11.705], [0.606, 3.26, 10.545], [6.409, 2.52, 7.727], [6.594, 1.3, 8.788], [6.242, 6.45, 7.366], [1.936, 2.876, 9.638], [8.523, 5.543, 8.346], [9.664, 8.74, 11.292], [10.264, 0.127, 6.167], [8.142, 1.267, 9.332], [1.127, 3.961, 11.921], [3.113, 8.76, 12.563], [4.493, 3.609, 10.132], [8.652, 8.744, 20.889], [9.132, 2.937, 5.831], [0.816, 5.0, 5.754], [6.099, 10.469, 7.977], [2.167, 7.932, 10.222], [6.217, 2.586, 6.101], [9.75, 4.507, 8.22], [2.015, 6.426, 12.498], [9.269, 3.171, 7.435], [0.504, 5.069, 7.353], [4.152, 6.164, 6.043], [0.719, 6.55, 5.19], [4.266, 9.344, 10.29], [3.755, 4.588, 6.274], [5.618, 7.87, 12.0], [2.544, 9.824, 8.348], [3.454, 4.271, 7.837], [0.455, 8.387, 12.177], [7.463, 6.754, 8.359], [5.404, 2.31, 12.381], [7.649, 1.506, 11.896], [3.888, 0.28, 6.354], [4.923, 3.544, 5.775], [3.247, 8.667, 9.248], [9.679, 10.195, 7.63], [1.414, 0.731, 23.048], [2.798, 2.454, 24.858], [0.072, 2.446, 25.052], [4.202, 7.695, 25.348], [2.83, 0.697, 26.809], [8.082, 0.698, 26.809], [10.456, 4.196, 21.569], [3.911, 2.579, 21.227], [0.066, 5.942, 25.057], [8.076, 4.197, 26.823], [1.124, 2.448, 21.184], [3.984, 2.177, 17.279], [6.396, 2.567, 21.172], [0.76, 9.484, 21.348], [9.449, 4.193, 25.348], [2.826, 4.194, 26.818], [0.392, 0.691, 26.867], [3.885, 5.881, 21.269], [2.79, 5.94, 24.861], [6.374, 5.917, 21.163], [8.04, 5.94, 24.862], [7.788, 5.958, 22.734], [8.049, 2.456, 24.862], [0.073, 9.441, 25.049], [6.677, 0.794, 22.969], [3.934, 7.709, 23.188], [1.54, 2.445, 26.44], [8.079, 7.693, 26.813], [1.418, 4.181, 23.006], [5.638, 7.7, 26.878], [5.182, 7.558, 21.541], [10.409, 0.835, 21.641], [7.317, 8.141, 16.894], [9.212, 4.207, 23.206], [4.202, 4.197, 25.347], [6.791, 2.448, 26.445], [5.319, 9.445, 25.056], [6.65, 4.231, 23.05], [9.2, 0.691, 23.23], [5.992, 9.485, 21.439], [9.205, 7.703, 23.193], [3.95, 4.2, 23.227], [5.493, 10.254, 15.713], [0.388, 7.694, 26.873], [5.199, 4.239, 21.608], [5.642, 0.697, 26.87], [9.454, 7.691, 25.345], [5.635, 4.197, 26.876], [7.675, 9.468, 22.679], [4.208, 0.698, 25.344], [2.827, 7.693, 26.815], [6.786, 5.946, 26.448], [5.323, 2.449, 25.055], [7.781, 2.502, 22.747], [5.316, 5.948, 25.061], [2.38, 9.432, 22.78], [2.797, 9.444, 24.859], [2.53, 5.93, 22.743], [10.42, 7.558, 21.552], [9.143, 2.498, 21.267], [1.539, 9.441, 26.44], [1.39, 7.662, 23.007], [8.049, 9.444, 24.86], [2.549, 2.464, 22.708], [0.385, 4.192, 26.874], [9.459, 0.693, 25.342], [6.789, 9.445, 26.442], [3.922, 0.62, 23.027], [8.684, 10.21, 20.871], [1.535, 5.941, 26.444], [6.668, 7.66, 22.98], [5.236, 0.918, 21.472], [6.039, 0.736, 15.439], [5.998, 1.87, 18.382], [1.491, 3.8, 15.654], [3.22, 5.338, 15.549], [8.084, 7.355, 17.252], [8.993, 3.74, 15.991], [0.476, 8.618, 18.173], [1.126, 5.907, 21.199], [6.167, 4.816, 11.833], [10.027, 4.182, 19.171], [9.568, 2.519, 14.107], [7.342, 4.727, 11.877], [8.891, 4.173, 18.876], [8.873, 6.57, 17.582], [4.723, 8.335, 19.41], [2.359, 4.567, 15.597], [4.986, 2.022, 17.836], [7.775, 4.155, 18.625], [8.56, 10.024, 14.371], [3.388, 8.929, 21.013], [2.478, 6.193, 18.371], [9.43, 10.282, 15.092], [7.998, 6.162, 14.246], [9.903, 7.372, 14.767], [8.477, 4.688, 11.897], [4.227, 0.036, 19.72], [3.457, 5.594, 18.504], [9.142, 5.892, 21.246], [4.115, 9.294, 19.944], [6.885, 9.814, 10.835], [10.281, 0.037, 15.838], [4.427, 4.963, 18.622], [8.954, 6.775, 14.482], [6.583, 1.737, 15.217], [9.281, 3.126, 15.049], [0.289, 8.057, 19.122]]}, "structure_after_r2SCAN": {"cell_angstrom": [10.5, 10.5, 32.0], "elements": "O Si O O Si O O O O O O O Si Si O O Si Si O O Si O O O O O O Si Si O Si Si O Si Si Si O Si O O O Si Si O O O O O Si Si O O Si Si O O O O O O Si O O O O Si O O O O Si O O O O Hf O O Hf O O O O O O O Hf O O O O O O Hf O O O O Hf O O O Hf Hf O O Hf Hf O O O O O O O O Hf O Hf O Hf Hf O Hf O Hf O Hf O Hf Hf O Hf O O Hf O Hf Hf O O Hf O Hf C O O O C O O O O O O C C O O C C O O O O C O O O O C O C O O O C O C C", "tags": "111010100010011100000100100111111011000101011111000100100001010010110010122222112211112221212122112212111122211111121222122221212111212122211211111111111111111111111111111111111111", "positions_angstrom": [[2.641, 5.277, 10.223], [1.94, 7.891, 11.84], [10.124, 2.087, 10.885], [10.174, 3.996, 5.122], [6.155, 0.869, 11.589], [6.128, 1.006, 5.6], [5.671, 1.381, 10.094], [4.032, 7.667, 8.224], [0.287, 7.834, 7.438], [8.171, 8.088, 7.788], [5.139, 10.45, 12.513], [9.475, 1.37, 5.514], [5.433, 10.312, 6.494], [3.126, 3.989, 9.358], [9.856, 8.383, 9.742], [9.527, 10.298, 11.362], [9.619, 8.668, 8.188], [2.504, 10.096, 6.756], [2.319, 4.42, 5.501], [2.261, 8.677, 5.954], [0.765, 8.012, 5.894], [6.913, 7.148, 9.843], [1.303, 0.606, 6.383], [10.314, 9.224, 5.283], [8.361, 7.895, 11.852], [5.412, 8.695, 6.177], [7.575, 3.194, 5.424], [2.375, 5.024, 11.816], [4.53, 9.102, 11.884], [3.737, 4.4, 12.488], [6.934, 8.217, 11.098], [8.823, 1.129, 10.829], [10.24, 4.327, 9.726], [4.936, 7.294, 6.919], [4.827, 3.549, 11.679], [0.627, 3.251, 10.538], [6.409, 2.52, 7.727], [6.594, 1.3, 8.788], [6.242, 6.45, 7.366], [1.948, 2.875, 9.619], [8.523, 5.543, 8.346], [9.652, 8.722, 11.309], [10.264, 0.127, 6.167], [8.143, 1.255, 9.339], [1.18, 3.937, 11.91], [3.099, 8.758, 12.56], [4.524, 3.616, 10.113], [8.934, 8.969, 21.403], [9.132, 2.937, 5.831], [0.816, 5.0, 5.754], [6.099, 10.469, 7.977], [2.165, 7.923, 10.222], [6.217, 2.586, 6.101], [9.75, 4.507, 8.22], [2.039, 6.411, 12.496], [9.269, 3.171, 7.435], [0.504, 5.069, 7.353], [4.152, 6.164, 6.043], [0.719, 6.55, 5.19], [4.26, 9.338, 10.29], [3.755, 4.588, 6.274], [5.607, 7.867, 11.999], [2.544, 9.824, 8.348], [3.454, 4.271, 7.837], [0.445, 8.348, 12.182], [7.463, 6.754, 8.359], [5.42, 2.305, 12.373], [7.66, 1.511, 11.893], [3.888, 0.28, 6.354], [4.923, 3.544, 5.775], [3.242, 8.662, 9.247], [9.679, 10.195, 7.63], [1.662, 0.941, 23.548], [3.046, 2.67, 25.368], [0.32, 2.662, 25.562], [4.45, 7.911, 25.858], [3.078, 0.913, 27.318], [8.33, 0.914, 27.319], [10.715, 4.414, 22.092], [4.166, 2.768, 21.772], [0.314, 6.158, 25.567], [8.324, 4.413, 27.333], [1.387, 2.675, 21.694], [4.337, 2.348, 17.766], [6.658, 2.755, 21.654], [1.035, 9.692, 21.827], [9.697, 4.409, 25.858], [3.074, 4.41, 27.328], [0.639, 0.907, 27.377], [4.141, 6.102, 21.762], [3.037, 6.156, 25.37], [6.634, 6.137, 21.681], [8.287, 6.156, 25.372], [8.04, 6.171, 23.242], [8.297, 2.672, 25.372], [0.321, 9.657, 25.559], [6.932, 1.012, 23.496], [4.183, 7.933, 23.682], [1.788, 2.661, 26.95], [8.327, 7.909, 27.323], [1.666, 4.403, 23.521], [5.885, 7.916, 27.388], [5.45, 7.779, 22.054], [10.674, 1.045, 22.138], [7.13, 9.388, 17.588], [9.463, 4.421, 23.713], [4.45, 4.413, 25.857], [7.039, 2.664, 26.955], [5.566, 9.661, 25.566], [6.908, 4.432, 23.54], [9.46, 0.898, 23.727], [6.28, 9.698, 21.956], [9.457, 7.924, 23.703], [4.198, 4.426, 23.726], [4.795, 9.806, 15.432], [0.635, 7.91, 27.382], [5.465, 4.441, 22.106], [5.89, 0.913, 27.38], [9.702, 7.907, 25.855], [5.883, 4.413, 27.386], [7.948, 9.682, 23.191], [4.456, 0.914, 25.854], [3.075, 7.909, 27.325], [7.034, 6.162, 26.958], [5.571, 2.665, 25.565], [8.042, 2.712, 23.245], [5.563, 6.164, 25.571], [2.642, 9.648, 23.285], [3.044, 9.66, 25.369], [2.792, 6.149, 23.246], [10.678, 7.786, 22.069], [9.406, 2.719, 21.765], [1.787, 9.657, 26.95], [1.646, 7.883, 23.513], [8.296, 9.66, 25.37], [2.796, 2.679, 23.229], [0.633, 4.408, 27.384], [9.707, 0.909, 25.852], [7.037, 9.661, 26.952], [4.172, 0.818, 23.555], [8.948, 10.444, 21.363], [1.783, 6.157, 26.954], [6.923, 7.876, 23.496], [5.499, 1.119, 22.017], [5.481, 0.241, 15.374], [6.496, 1.806, 18.439], [2.234, 3.847, 15.41], [4.238, 4.934, 15.795], [7.617, 8.494, 18.155], [9.508, 3.818, 16.161], [0.933, 8.339, 18.535], [1.387, 6.127, 21.704], [6.309, 4.726, 11.721], [10.312, 4.426, 19.635], [9.854, 2.395, 14.359], [7.439, 4.584, 12.067], [9.191, 4.421, 19.284], [8.118, 7.589, 18.691], [5.029, 8.562, 19.909], [3.237, 4.389, 15.605], [5.415, 2.07, 18.111], [8.1, 4.414, 18.921], [8.284, 9.727, 14.391], [3.681, 9.192, 21.499], [3.128, 5.563, 18.758], [9.012, 10.057, 15.236], [7.227, 5.94, 14.506], [9.014, 7.06, 15.454], [8.54, 4.512, 12.374], [4.569, 0.27, 20.201], [4.092, 5.114, 19.2], [9.4, 6.112, 21.755], [4.427, 9.532, 20.437], [6.89, 9.807, 10.852], [9.739, -0.121, 16.08], [5.081, 4.626, 19.603], [8.12, 6.505, 14.976], [6.17, 1.179, 15.339], [9.688, 3.101, 15.264], [0.626, 8.024, 19.563]]}, "run_times": ["melt and quench of 2 cells with the learned potential PET-MAD, 64 runs (180 atoms): 2,877 to 6,051 s each on 4 vCPUs (AMD EPYC, Intel Xeon).", "r²SCAN relaxation, 117 runs (180 atoms): 285 to 1,718 s each on 16 vCPUs (AMD EPYC, Intel Xeon).", "HSE06 single point, 3 runs (180 atoms): 545 to 676 s each on 16 vCPUs (AMD EPYC).", "r²SCAN relaxation, 4 runs (180 atoms): 902 to 1,943 s each on 16 vCPUs (AMD EPYC, Intel Xeon)."]}